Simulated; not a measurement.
{"formula": "Ca2Pd4AgSn3", "space_group": "P-4m2", "property": "electric field gradients and quadrupole couplings", "method": {"name": "r²SCAN", "program": "our DFT code", "known_error": "In our tests on 74 crystals, 83 quadrupole couplings of various elements lay typically 10% from the measured ones, and within 25% four times in five, though small ones can be far off."}, "notes": ["The gradients are for atoms at rest. Vzz is the tensor's principal value of largest size. A coupling is the size of eQVzz/h, for the isotope's tabulated quadrupole moment Q (Stone, IAEA, INDC(NDS)-0833, 2021). A site's number counts its element's sites in the structure's order.", "Spin–orbit coupling is left out, which can move the gradients at and beside Sn. In our tests it moved some heavy elements' by next to nothing, and Bi's in Bi₂Se₃ by over half."], "caution": "Some of these results are doubtful; see the notes after them.", "structure": {"cell": {"a": 4.381, "c": 11.318}, "sites": [["Ca", "2g", 0, 0.5, 0.2562], ["Pd", "1a", 0, 0, 0], ["Pd", "1b", 0.5, 0.5, 0], ["Pd", "2g", 0, 0.5, 0.642], ["Ag", "1c", 0.5, 0.5, 0.5], ["Sn", "1d", 0, 0, 0.5], ["Sn", "2g", 0, 0.5, 0.8699]], "relaxed_in": "r²SCAN", "starting_structure": "a calculated one from the Alexandria database"}, "values": {"sites": {"Ca": {"Vzz_1e21_V_per_m2": 0.96, "asymmetry": 0.17, "Vzz_axis": "along c", "isotope": "43Ca", "quadrupole_coupling_size_MHz": 0.951, "highest_NQR_line_MHz": 0.203}, "Pd1": {"Vzz_1e21_V_per_m2": 2.42, "asymmetry": 0.0, "isotope": "105Pd", "quadrupole_coupling_size_MHz": 38.7, "highest_NQR_line_MHz": 11.6}, "Pd2": {"Vzz_1e21_V_per_m2": 2.48, "asymmetry": 0.0, "isotope": "105Pd", "quadrupole_coupling_size_MHz": 39.6, "highest_NQR_line_MHz": 11.9}, "Pd3": {"Vzz_1e21_V_per_m2": 2.94, "asymmetry": 0.57, "isotope": "105Pd", "quadrupole_coupling_size_MHz": 47.0, "highest_NQR_line_MHz": 13.3}, "Ag": {"Vzz_1e21_V_per_m2": 1.97, "asymmetry": 0.0}, "Sn1": {"Vzz_1e21_V_per_m2": -9.55, "asymmetry": 0.0}, "Sn2": {"Vzz_1e21_V_per_m2": -5.13, "asymmetry": 0.17}}}, "ground_state": {"method": "r²SCAN", "program": "our DFT code", "energy_above_hull_meV_per_atom": 49, "magnetic_order": "none"}, "notes_on_the_results": {"notes": ["The gradient at Pd1, Pd2 and Pd3 is what is left of large parts that cancel. In our repeats of gradients over 0.3 × 10²¹ V/m² that passed our other checks, our DFT code's and VASP's sizes differed by over a quarter at 3 of 36 sites of Pd and 12 of 55 of Pt.", "At Pd1, Pd2, Pd3, Ag, Sn1 and Sn2, a coarser mesh of k-points may change the gradient by up to a quarter, or by 0.04 × 10²¹ V/m² where it is small."]}, "run_times": {"this_property": ["Our DFT code, r²SCAN single point with electric field gradients (10 atoms, 1,690 k-points): 25 s on 16 vCPUs (AMD EPYC).", "Our DFT code, r²SCAN single point with electric field gradients (10 atoms, 864 k-points): 1.8 min on 4 vCPUs (Intel Xeon).", "Together these used 14 vCPU-minutes."]}}